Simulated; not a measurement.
{"formula": "Sr2IrAgC", "space_group": "P4/mmm", "property": "optical response and colour of a metal", "method": {"name": "r²SCAN", "program": "dft", "known_error": "In our tests on 21 metals, its reflectance near 633 nm missed the measured one by 4 percentage points in the median, but by 19 to 28 in copper, TiN and AuAl₂, and in an earlier test by 38 in VN."}, "notes": ["The spectrum is that of independent particles, without local fields or spin–orbit coupling. The free electrons' damping isn't calculated, but taken as 0.1 eV. The transitions between bands are smeared by 0.1 eV, and their lifetimes, which would smooth peaks and dips, are left out.", "A reflectance is a flat surface's at normal incidence, and the colour is that of its mirror reflection in daylight. They and ε are means over polarisations. The film is free-standing and has that mean ε, and the sunlight is AM1.5G. The sphere is far smaller than the wavelength, and a value for a range is a mean over photon energy. The dip is the lowest clear local minimum from 390 to 750 nm, and its place is only rough.", "r²SCAN puts the filled d bands of Ag too high, so any transitions from them begin too low, in a true metal by some tenths of an eV.", "The lowest plasmon is taken as the first energy at which ε₁ rises through zero with an ε₂ under 2, or under 5 if that zero is sharp. The strongest peak of energy loss can lie far higher. Over 8 eV ε₁ often grazes zero, so the plasmon can be many eV wide, and another zero could have counted. Its energy hasn't been tested against measurement."], "structure": {"cell": {"a": 5.514, "c": 3.848}, "sites": [["Sr", "2e", 0, 0.5, 0.5], ["Ir", "1a", 0, 0, 0], ["Ag", "1c", 0.5, 0.5, 0], ["C", "1b", 0, 0, 0.5]], "relaxed_in": "r²SCAN", "starting_structure": "a calculated one from the Alexandria database"}, "values": {"unscreened_plasma_energy_of_free_electrons_eV": 4.26, "least_unscreened_plasma_energy_over_polarisations_eV": 2.13, "polarisation_of_plasmon_and_onset": "along c", "lowest_plasmon_eV": 12.74, "interband_onset_eV": null, "reflectance_percent": {"450 nm": 40, "550 nm": 45, "633 nm": 45, "650 nm": 43}, "permittivity_at_633_nm": {"ε1": 0.35, "ε2": 12}, "dip_in_reflectance": {"wavelength_nm": 390, "reflectance_percent": 37}, "interband_ε2": {"0.5 eV": 8.3, "0.75 eV": 4.2, "1 eV": 6.8, "1.25 eV": 15, "1.5 eV": 19, "2 eV": 12, "3 eV": 6.3, "5 eV": 3.4}, "colour_CIELAB": {"L*": 73, "a*": -1, "b*": 5, "C*": 5}, "sunlight_absorbed_by_an_opaque_piece_percent": 49, "daylight_through_a_10_nm_film_percent": 39, "width_of_hyperbolic_range_eV": 0.43, "absorption_of_a_small_sphere_in_water_um2_per_um3": {"400 to 700 nm": 26, "700 to 1350 nm": 6.6}, "mean_interband_ε2_from_800_to_2500_nm": 10}, "ground_state": {"method": "r²SCAN", "program": "dft", "energy_above_hull_meV_per_atom": 13, "magnetic_order": "none"}, "notes_on_the_results": {"notes": ["The free electrons' plasma energy is 4.26 eV (2.1 across c and 6.7 along c). The plasmon is given for light polarised along c, where the crystal conducts best. That polarisation's ε₁ first rises through zero at 1.83 eV, but with an ε₂ of 8.1 that is too damped to count as a plasmon. The lowest zero that is sharp, or has little loss, is the plasmon at 12.74 eV. By axis, the lowest plasmons are: 4.55 eV (a zero at 0.62 eV is too damped) across c and none under 8 eV (a zero at 1.83 eV is too damped) along c.", "Up to 8 eV, the mean ε₂ of the transitions between bands has a local peak of 18 at 1.4 eV. For light polarised along c, the ε₂ of the transitions between bands is already over 1 at 0.3 eV, the lowest energy that is looked at, so no onset is given. But it falls under 1 higher up. Counting only energies below 5 eV, it stays there longest from 0.37 eV, and that stretch ends at 0.72 eV. A clear window, in which it stays under 1 just above the plasmon, is looked for only where the plasmon lies under 5 eV.", "At 633 nm, depending on the polarisation, it reflects 43% across c and 47% along c, a contrast of 4 points.", "Between 0.5 and 5 eV, a small sphere of it in water absorbs with its most prominent peak at 3.84 eV, where its cross-section for each volume is 80 μm² per μm³ and ε is −2.6 + 2.7i for the polarisation that absorbs most. The sphere's plasmon needs ε₁ near −3.5 and a small ε₂.", "From 0.77 eV to 1.20 eV the crystal is hyperbolic: ε₁ is negative for one polarisation and positive for another, and in both larger in size than ε₂. The loss matters least at 0.96 eV, where ε is 14 + 6.8i across c and −32 + 9.8i along c. Its lower end is set by the positive ε₁, and just beyond it ε is 6.4 + 6.6i across c. Its upper end is set by the positive ε₁, and just beyond it ε is 16 + 16i across c."]}, "run_times": {"this_property": ["r²SCAN single point with independent-particle optics (5 atoms, 504 k-points, 252-point k-mesh for the optics, 82 bands, k·p interpolation between the k-points): 40 s on 4 vCPUs (AMD EPYC)."]}}